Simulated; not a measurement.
{"formula": "Hf3TiO8", "space_group": "P-1", "property": "Seebeck coefficient against doping and temperature", "of": {"carriers": "holes"}, "method": {"name": "Boltzmann equation at a constant relaxation time, on r²SCAN's bands with spin–orbit coupling", "program": "The DFT code and BoltzTraP2 26.3.1", "known_error": "In our only tests with gaps over 1 eV in r²SCAN, on three oxides and TiCoSb, whose gaps reach 2.2 eV, it fell short of all 14 measured coefficients, typically by a third. Our checks add no k-points between the lines that a note describes, so a value can occasionally be off by several times what they show, above all where many bands cross near an edge, as in a supercell."}, "notes": ["Each mass is that of one parabolic band with as many holes and the same conductivity or Seebeck coefficient.", "The values without an axis are for grains of all orientations side by side. In so low a symmetry the axes are the conductivity's principal ones, which are found anew at each doping and temperature.", "While one sign of carrier conducts, the coefficient depends on how the relaxation time changes with energy, and not on its length. The second set of values has scattering in proportion to the density of states, which in doped crystals missed measurements by more, nearly always falling short, and sometimes had the wrong sign.", "Doping only moves the Fermi level in the static crystal's bands, which is crude at 10²¹ per cm³. Phonon drag and polarons are left out, and whether the crystal can be so doped or so heated isn't calculated.", "The remaining notes are on the crystal's structure and ground state.", "In a wide-gap oxide of Ti, V, Nb, Ta, Mo or W, the gap in r²SCAN is typically 0 to 15% below the measured edge of absorption, by our tests."], "caution": "Some of these results are doubtful; see the notes after them.", "structure": {"cell": {"a": 5.044, "b": 5.26, "c": 10.203, "alpha": 90.66, "beta": 90.83, "gamma": 99.17}, "sites": [["Hf", "2i", 0.2154, 0.2859, 0.4804], ["Hf", "2i", 0.2183, 0.2916, 0.9786], ["Hf", "2i", 0.2201, 0.794, 0.7704], ["Ti", "2i", 0.2484, 0.7938, 0.2731], ["O", "2i", 0.0391, 0.0346, 0.6243], ["O", "2i", 0.0505, 0.0217, 0.1219], ["O", "2i", 0.0613, 0.533, 0.6248], ["O", "2i", 0.0633, 0.5293, 0.1342], ["O", "2i", 0.4273, 0.6471, 0.407], ["O", "2i", 0.426, 0.6567, 0.9168], ["O", "2i", 0.4337, 0.137, 0.3383], ["O", "2i", 0.4449, 0.16, 0.8323]], "relaxed_in": "r²SCAN", "starting_structure": "an ordered model of a disordered alloy, made by putting other elements into a structure from the Materials Project or the Crystallography Open Database and relaxing it with the learned potential PET-OMat"}, "values": {"net_doping_per_cm3": [1e+18, 1e+19, 1e+20, 1e+21], "seebeck_coefficient_microvolt_per_K": {"300 K": [690, 492, 295, 111], "600 K": [759, 561, 363, 168], "900 K": [797, 599, 401, 205]}, "seebeck_coefficient_with_scattering_by_density_of_states_microvolt_per_K": {"300 K": [652, 454, 260, 95], "600 K": [729, 531, 334, 142], "900 K": [765, 566, 368, 171]}, "seebeck_coefficient_by_axis_microvolt_per_K": {"best conducting": {"300 K": [688, 490, 294, 104], "600 K": [747, 548, 350, 152], "900 K": [783, 585, 387, 193]}, "second": {"300 K": [692, 493, 296, 110], "600 K": [754, 556, 358, 160], "900 K": [786, 587, 389, 188]}, "third": {"300 K": [696, 498, 305, 167], "600 K": [838, 639, 442, 252], "900 K": [872, 674, 475, 273]}}, "conductivity_over_relaxation_time_1e18_per_ohm_m_s": {"300 K": [0.01, 0.1, 1.0, 10], "600 K": [0.0095, 0.095, 0.95, 9.2], "900 K": [0.0086, 0.086, 0.85, 8.2]}, "conductivity_over_relaxation_time_by_axis_1e18_per_ohm_m_s": {"best conducting": {"300 K": [0.015, 0.15, 1.5, 15], "600 K": [0.014, 0.14, 1.4, 13], "900 K": [0.012, 0.12, 1.1, 11]}, "second": {"300 K": [0.013, 0.13, 1.3, 13], "600 K": [0.012, 0.12, 1.2, 11], "900 K": [0.01, 0.1, 1.0, 9.6]}, "third": {"300 K": [0.0021, 0.021, 0.21, 2.1], "600 K": [0.0029, 0.029, 0.3, 3.4], "900 K": [0.0038, 0.038, 0.39, 4.2]}}, "fermi_level_below_the_valence_band_top_eV": {"300 K": [-0.14, -0.08, -0.02, 0.07], "600 K": [-0.34, -0.22, -0.1, 0.05], "900 K": [-0.55, -0.37, -0.19, 0.01]}, "conductivity_mass_in_electron_masses": {"300 K": [2.8, 2.8, 2.8, 2.8], "600 K": [3.0, 3.0, 3.0, 3.1], "900 K": [3.3, 3.3, 3.3, 3.4]}, "seebeck_mass_in_electron_masses": {"300 K": [4.6, 4.6, 4.6, 4.1], "600 K": [3.9, 3.9, 3.9, 3.6], "900 K": [3.5, 3.5, 3.5, 3.3]}, "highest_power_factor_over_relaxation_time_1e10_W_per_m_K2_s": {"300 K": 14, "600 K": 26, "900 K": 34}, "doping_at_that_power_factor_per_cm3": {"300 K": 5e+20, "600 K": 1e+21, "900 K": 1e+21}, "seebeck_coefficient_at_that_power_factor_microvolt_per_K": {"300 K": 158, "600 K": 171, "900 K": 205}, "gap_of_these_bands_eV": 3.32}, "ground_state": {"method": "r²SCAN", "program": "dft", "energy_above_hull_meV_per_atom": 27, "magnetic_order": "none"}, "notes_on_the_results": {"notes": ["The bands have a gap of 3.32 eV, against a gap of 3.32 eV without spin–orbit coupling.", "Within 0.3 eV of their top, the valence bands have maxima at Γ (one valley), at Γ (one valley, 0.12 eV lower), at the zone-boundary point k = (0, 0, 0.5) (one valley, 0.22 eV lower) and at the zone-boundary point k = (0, 0, 0.5) (one valley, 0.27 eV lower). Here k is in the reciprocal axes of the conventional cell. Valleys with a barrier of under 15 meV between them count as one. Where two bands cross, the interpolation can make the crossing look like a valley.", "The sums count the calculated bands' states within 1.2 eV of the band edges, with BoltzTraP2's limit on the Fermi function's argument (fd._FD_XMAX) set to 60. For the second set, our script finds the mean squared velocity at each energy in bins of 0.005 meV, on up to eight randomly shifted k-meshes.", "BoltzTraP2 interpolated the bands from 1,684 k-points that symmetry leaves distinct, and misses further points near the edges by about 1 meV. The crystal's lattice planes lie up to 10.2 Å apart, so each k-point near a band edge was put on a line of 16 across the zone, at right angles to those planes. As a check, the sums were repeated with lines of half as many, and with a Fourier series that is smoother from one line to the next, each time with other random shifts. That changes the given tables of Seebeck coefficients and conductivities by 2% or less, with a coefficient's size taken as at least 86 μV/K and at most 500.", "The highest power factor is sought among the dopings of 10¹⁷ to 10²¹ per cm³ that give the coefficient the carriers' own sign, and leave the Fermi level within 0.5 eV of the gap. At 900 K it is still rising at one of those limits."]}, "run_times": {"this_property": ["r²SCAN+SOC single point with band energies, 15 runs (24 atoms, 40 k-points): from 31 s (bands at 7 k-points) to 7.0 min (bands at 135 k-points) on 16 vCPUs, summing to 40 min.", "BoltzTraP2, band interpolation and Boltzmann transport, 3 runs (24 atoms, 19 bands): from 26 s (844 irreducible k-points) to 56 s (1,684 irreducible k-points) on 4 vCPUs (AMD EPYC), summing to 2.2 min.", "BoltzTraP2, band interpolation and search for valleys (24 atoms, 19 bands, 340 irreducible k-points): 4 s on 4 vCPUs (AMD EPYC).", "Together these used 11 vCPU-hours."]}}